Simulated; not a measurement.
{"formula": "Tl2TiF6", "space_group": "P-3m1", "property": "electric field gradients and quadrupole couplings", "method": {"name": "r²SCAN", "program": "dft", "known_error": "In our tests on 74 crystals, 83 quadrupole couplings of various elements lay typically 10% from the measured ones, and within 25% four times in five, though small ones can be far off."}, "notes": ["The gradients are for atoms at rest. Vzz is the tensor's principal value of largest size. A coupling is the size of eQVzz/h, for the isotope's tabulated quadrupole moment Q (Stone, IAEA, INDC(NDS)-0833, 2021).", "Spin–orbit coupling is left out, which can move the gradients at and beside Tl. In our tests it moved some heavy elements' by next to nothing, and Bi's in Bi₂Se₃ by over half.", "We haven't compared a gradient at Tl with measurement, so the known error doesn't cover it.", "The remaining notes are on the crystal's structure and ground state.", "The gap of a halide in r²SCAN is typically 25 to 35% too narrow, by our tests."], "values": {"sites": {"Tl": {"Vzz_1e21_V_per_m2": 1.0, "asymmetry": 0.0}, "Ti": {"Vzz_1e21_V_per_m2": 1.11, "asymmetry": 0.0, "Vzz_axis": "along c", "isotope": "49Ti", "quadrupole_coupling_size_MHz": 6.64, "highest_NQR_line_MHz": 1.42}, "F": {"Vzz_1e21_V_per_m2": 4.42, "asymmetry": 0.34}}}, "structure": {"cell": {"a": 5.923, "c": 4.777}, "sites": [["Tl", "2d", "1/3", "2/3", 0.311], ["Ti", "1a", 0, 0, 0], ["F", "6i", 0.1515, 0.8485, 0.7797]], "relaxed_in": "r²SCAN", "starting_structure": "a calculated one from the Materials Project"}, "ground_state": {"method": "r²SCAN", "program": "dft", "energy_above_hull_meV_per_atom": 0, "magnetic_order": "none"}, "run_times": {"this_property": ["r²SCAN single point with electric field gradients (9 atoms, 384 k-points): 9 s on 4 vCPUs (Intel Xeon)."]}}